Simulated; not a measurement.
{"formula": "Tl2CaCeSe4", "space_group": "P2/m", "property": "band gap", "method": {"name": "HSE06, without phonons or spin–orbit coupling, but for the values that name the coupling", "program": "dft", "known_error": "In our three tests on gaps that end in an empty f level, HSE06 without spin–orbit coupling lay 0 to 1.1 eV above the measured optical gap."}, "notes": ["The change that spin–orbit coupling makes to the gap is from HSE06 made self-consistent with it.", "Coordinates of k are in the reciprocal axes of the conventional cell.", "The remaining notes are on the crystal's structure and ground state.", "r²SCAN leaves the 4f electron of trivalent Ce at the Fermi level, which can make an insulator a metal. A partly filled 4f shell has several states in r²SCAN, and a calculation can end in one that is up to 0.1 eV per atom above the lowest.", "The ground state's two gaps alone don't show whether spin–orbit coupling has inverted the bands."], "caution": "The crystal's structure or ground state is in some doubt; see the notes after the results.", "structure": {"cell": {"a": 7.247, "b": 4.258, "c": 7.977, "beta": 107.78}, "sites": [["Tl", "1a", 0, 0, 0], ["Tl", "1e", 0.5, 0.5, 0], ["Ca", "1f", 0, 0.5, 0.5], ["Ce", "1g", 0.5, 0, 0.5], ["Se", "2m", 0.2486, 0, 0.7086], ["Se", "2n", 0.2722, 0.5, 0.2908]], "relaxed_in": "r²SCAN+rVV10", "starting_structure": "a calculated one from the Alexandria database"}, "values": {"band_gap_eV": 0.83, "gap_type": "indirect", "valence_top_at": "zone-boundary point k = (0, 0, 0.5)", "conduction_bottom_at": "zone-boundary point k = (0, 0.5, 0)", "least_direct_gap_eV": 1.25, "least_direct_gap_at": "zone-boundary point k = (0, 0, 0.5)", "band_gap_with_spin_orbit_eV": 0.7, "least_direct_gap_with_spin_orbit_eV": 1.17}, "ground_state": {"method": "r²SCAN+rVV10", "program": "dft", "energy_above_hull_meV_per_atom": 23, "band_gap_eV": 0.3, "band_gap_with_spin_orbit_eV": 0.17, "magnetic_order": "none"}, "notes_on_the_results": {"notes": ["The remaining notes are on the crystal's structure and ground state.", "Its Ce comes out tetravalent, with no moment, which is doubtful in a compound without N, O, F or Cl: in our tests Ce was trivalent in all 30 such compounds that had a gap and a measured structure, though most of their formulas ask for that. So the real crystal, if it exists, may have moments on Ce, and then a narrower gap or none, whatever the method's usual error."]}, "run_times": {"this_property": ["HSE06 single point with band energies, 3 runs (8 atoms): from 91 s (24 k-points, bands at 6 k-points) to 3.7 min (72 k-points, bands at 6 k-points) on 16 vCPUs (Intel Xeon), summing to 7.4 min.", "HSE06 single point, 3 runs (8 atoms): from 36 s (45 k-points) to 1.8 min (72 k-points) on 16 vCPUs, summing to 3.0 min.", "HSE06+SOC single point with band energies (8 atoms, 45 k-points, bands at 3 k-points): 44 min on 16 vCPUs (Intel Xeon).", "Together these used 15 vCPU-hours."]}}